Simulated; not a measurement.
{"formula": "Sr3Ta2O8", "space_group": "C2/c", "property": "electronic permittivity and Born charges", "method": {"name": "HSE06 perturbation theory, with the ions held, on the structure from r²SCAN", "program": "dft", "known_error": "In our tests of HSE06 on 19 crystals without moments, the electronic permittivity was typically 2% from the measured one, and at worst 35% too low."}, "notes": ["The indices and the reflectance, at normal incidence, hold well below the gap and above the vibrations, and the polarisability is by Clausius and Mossotti's relation. A single permittivity is a mean over directions, and the single index and the reflectance follow from the mean electronic permittivity. The principal indices are listed lowest first, and the birefringence is their spread.", "Tensors have x along a and y in the plane of a and b, and a Born tensor is that of the atom at its site's listed position, with a row for each direction of the field. An element's sites are numbered in the structure's order.", "The structure's stability wasn't tested in HSE06.", "The values leave out spin–orbit coupling.", "The remaining notes are on the crystal's structure and ground state.", "In a wide-gap oxide of Ti, V, Nb, Ta, Mo or W, the gap in r²SCAN is typically 0 to 15% below the measured edge of absorption, by our tests."], "caution": "The crystal's structure or ground state is in some doubt; see the notes after the results.", "structure": {"cell": {"a": 9.883, "b": 9.081, "c": 9.608, "beta": 112.71}, "sites": [["Sr", "4e", 0, 0.2392, 0.25], ["Sr", "8f", 0.1845, 0.0535, 0.0028], ["Ta", "8f", 0.0669, 0.3571, 0.6227], ["O", "8f", -0.0468, 0.4498, 0.0867], ["O", "8f", 0.0554, 0.1774, 0.521], ["O", "8f", 0.1199, 0.2914, 0.846], ["O", "8f", 0.231, 0.0882, 0.2969]], "relaxed_in": "r²SCAN", "starting_structure": "a calculated one from the Materials Project"}, "values": {"electronic_permittivity": 3.35, "refractive_index": 1.83, "principal_refractive_indices": [1.815, 1.819, 1.859], "birefringence": 0.044, "reflectance_below_the_gap": 0.086, "electronic_polarisability_Å3_per_formula_unit": 20.9, "electronic_permittivity_tensor": [[3.36, 0, -0.08], [0, 3.31, 0], [-0.08, 0, 3.38]], "born_charges_e": [{"site": "Sr1", "mean": 2.55, "tensor": [[2.43, 0, -0.19], [0, 2.34, 0], [0, 0, 2.89]]}, {"site": "Sr2", "mean": 2.53, "tensor": [[2.58, -0.07, 0.2], [-0.12, 2.72, 0.06], [0.16, -0.03, 2.29]]}, {"site": "Ta", "mean": 4.92, "tensor": [[4.94, 0.45, -0.55], [0.04, 4.67, -0.4], [-0.69, -0.59, 5.15]]}, {"site": "O1", "mean": -2.16, "tensor": [[-1.51, -0.25, 0.34], [-0.39, -2.54, -0.68], [0.33, -0.68, -2.43]]}, {"site": "O2", "mean": -2.2, "tensor": [[-1.56, 0.37, 0.29], [0.23, -3.14, -0.86], [0.25, -0.77, -1.9]]}, {"site": "O3", "mean": -2.25, "tensor": [[-2.51, 0.22, 0.34], [0.19, -1.55, 0.37], [0.39, 0.33, -2.7]]}, {"site": "O4", "mean": -2.11, "tensor": [[-3.15, -0.4, -0.54], [-0.14, -1.33, 0.08], [-0.44, 0.07, -1.85]]}]}, "ground_state": {"method": "r²SCAN", "program": "dft", "energy_above_hull_meV_per_atom": 68, "magnetic_order": "none"}, "notes_on_the_results": {"notes": ["The remaining notes are on the crystal's structure and ground state.", "The crystal's relaxation moved far from the starting structure."]}, "run_times": {"this_property": ["HSE06 single point (26 atoms, 9 k-points): 14 s on 16 vCPUs (Intel Xeon).", "HSE06 DFPT permittivity and Born charges with their ground state (26 atoms, 9 k-points, further k-points of its own for the field's response): 2.7 min on 16 vCPUs (Intel Xeon).", "Together these used 47 vCPU-minutes."]}}